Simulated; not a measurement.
{"formula": "AgCl4F", "space_group": "C2/c", "property": "Bader charges", "method": {"name": "r²SCAN+rVV10, with Bader's analysis of the density", "program": "our DFT code", "known_error": "In our tests on over 100 crystals, our DFT code's and VASP's mean charges of an element differed by 0.01 e in the median, and by about 0.3 e at most, in perchlorates, where our DFT code's match a calculation with all the electrons."}, "notes": ["Sites are numbered by element in the order of the structure's list, and are given only where an element's atoms differ by 0.05 e or more.", "A Bader charge is not an oxidation state: in a salt it's usually smaller, and in an alloy it also counts how the atoms share the space.", "Our own script averages the atoms' charges, and gives any maximum of the density on a bond between two like atoms of a non-metal or metalloid to those atoms.", "The remaining notes are on the crystal's structure and ground state.", "r²SCAN+rVV10 puts Cu's and Ag's filled d levels too high, so such a compound's gap is typically 1 to 2 eV too narrow, and can close."], "caution": "The crystal's structure or ground state is in some doubt; see the notes after the results.", "values": {"mean_charges_e": {"Ag": 0.73, "Cl": -0.02, "F": -0.64}, "charges_of_unlike_sites_e": {"Cl1": 0.07, "Cl2": -0.12}, "mean_basin_volumes_Å3": {"Ag": 20.2, "Cl": 26.2, "F": 12.6}}, "structure": {"cell": {"a": 10.805, "b": 16.992, "c": 3.91, "beta": 124.45}, "sites": [["Ag", "4e", 0, 0.1826, 0.25], ["Cl", "8f", 0.1666, 0.3401, 0.771], ["Cl", "8f", 0.185, 0.084, 0.2288], ["F", "4e", 0, 0.7461, 0.25]], "relaxed_in": "r²SCAN+rVV10", "starting_structure": "a calculated one from the Alexandria database"}, "ground_state": {"method": "r²SCAN+rVV10", "program": "our DFT code", "energy_above_hull_meV_per_atom": 138, "magnetic_order": "none"}, "notes_on_the_results": {"notes": ["The basins leave out 7% of the cell, where the density is under 0.001 electrons per bohr³.", "The remaining notes are on the crystal's structure and ground state.", "The crystal's relaxation moved far from the starting structure.", "Another structure of this formula, one from Alexandria in space group P-1, lies 32 meV per atom below the crystal."]}, "run_times": {"this_property": ["Our DFT code, r²SCAN+rVV10 single point with Bader charges (12 atoms, 150 k-points): 16 s on 16 vCPUs (Intel Xeon)."]}}